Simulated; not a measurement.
{"material": "amorphous SiO₂/largely crystalline HfO₂ with an oxide layer of 75% Y and 25% Rb", "family": "dipole layers between amorphous silica and largely crystalline hafnia", "design": {"dopant": "Y", "codopant": "Rb", "share": 25}, "added_cations_1e14_per_cm2": {"Rb": 1.81, "Y": 5.44}, "method": "Learned potentials made this structure. NEP89 quenched the two films, and PET-MAD relaxed them, and then, with every mass set to 25 u, melted the middle of the stack at 5000 K, held it at 3200 K for 4.5 ps, cooled it to 1400 K in 9 ps and then to 100 K, and relaxed it. r²SCAN at 500 eV (PAW, Γ point, dipole correction) then relaxed it for up to 12 steps, towards 0.12 eV/Å. Atoms tagged 0 stayed where the potentials put them, and those tagged 2 moved as one body. The undoped stacks' and crystalline oxides' values were calculated beforehand in the DFT code, with the same PAW files. A threshold shift is the vacuum step of a blank, which is the same stack with a layer of HfO₂, less this stack's.", "check_against_measurements": "This method missed its check: for six elements, differences between mean shifts were 0.32 V off, where 0.25 was allowed and predicting no change gives 0.44. That supports a large change's direction, and not its size. The other quantities are unchecked. No measured shift was compared for Rb. Measured with Y alone, in other stacks: −0.14 V for 0.1 nm of its oxide, and −0.22 V for 0.7 nm (Zheng et al., IEEE Transactions on Electron Devices, 2022).", "limits": "There is no silicon channel, gate metal or fixed charge, and the layer was put at the interface by hand. The potentials have no explicit long-range electrostatics. PET-MAD's energies favour large dipoles more than r²SCAN's do, so it probably exaggerates differences between layers. The slab's free faces can set its gap. The melt's height is fixed by an assumed volume for each oxide, which the added thickness mostly repeats.", "note": "This is one small glass. Its step scatters from glass to glass by 0.6 to 1.2 V, depending on the layer, so only the mean of many is a prediction. A state's shares are as the DFT code divides it among the atoms, and another division would give other shares.", "zero_of_the_shifts": "The blank only adds HfO₂ to HfO₂, which should shift nothing, yet its vacuum step lies 0.26 ± 0.05 V from that of the stack with no layer, for an unknown cause. So the zero of these shifts is unsure by about that much, and those from the blank were mostly more negative than the measured ones.", "threshold_shift_of_all_cells_V": {"mean": -1.014, "standard_error": 0.09, "cells": 125, "mean_from_the_stack_with_no_layer": -0.749}, "r2SCAN": {"vacuum_step_hafnia_less_silica_eV": -0.559, "slab_gap_eV": 3.989, "highest_filled_state_shares": {"Si": 0.0, "O": 0.95, "Hf": 0.05, "Y": 0.0, "Rb": 0.0}, "lowest_empty_state_shares": {"Si": 0.03, "O": 0.6, "Hf": 0.19, "Y": 0.12, "Rb": 0.05}, "threshold_shift_V": -1.236, "largest_force_left_eV_per_angstrom": 0.108, "dopants": {"Rb": {"effective_coordination_number": 7.18, "oxygen_bond_angstrom": 3.063, "share_of_its_oxygens_on_Si": 0.38, "share_of_its_oxygens_on_Hf": 0.69}, "Y": {"effective_coordination_number": 4.84, "oxygen_bond_angstrom": 2.226, "share_of_its_oxygens_on_Si": 0.35, "share_of_its_oxygens_on_Hf": 0.7}}, "Si_O_Si_bridges": 44, "oxygens_on_one_Si": 8, "O_O_bonds": 0}, "structure_from_the_learned_potentials": {"cell_angstrom": [10.5, 10.5, 29.0], "elements": "Si O O Si O O Si O O O O O O O O O O O Si Si O Si O O O O Si Si O O Si O O Si Si O Si O Si Si O O O O Si Si O O O O O O O Si Si O O O Si Si Si O O Si O O O Si O O O Si O O O O Hf O O O O Hf O O O O Hf O O O O O O Hf O Hf O O Hf O O O O Hf Hf Hf Hf Hf O Hf Hf Hf Hf O Hf Hf Hf O Hf O O O O Hf O Hf O O O O O O O O O O Hf O O Hf O Hf O O O Y O O Y O Y O O Y Rb O Y O Rb O Y O", "tags": "001001101000110110010000100110111011001001111000011011011100100101110101111211211112112222121222212212221121211121221122111221112212122211222112111111111111111111", "positions_angstrom": [[9.808, 4.388, 5.886], [6.827, 3.411, 7.68], [0.116, 7.578, 11.578], [0.954, 9.727, 6.334], [6.502, 7.398, 5.338], [4.979, 6.561, 9.678], [2.977, 4.485, 9.018], [2.878, 5.903, 8.242], [8.615, 7.607, 9.645], [0.759, 0.532, 5.348], [5.803, 4.938, 5.89], [9.678, 7.114, 7.342], [5.044, 5.722, 12.32], [4.254, 1.622, 11.338], [9.866, 4.404, 7.501], [3.382, 8.444, 9.246], [8.418, 3.824, 13.223], [4.779, 7.23, 7.175], [6.358, 0.833, 6.322], [8.495, 0.321, 11.027], [8.28, 4.0, 5.492], [10.03, 7.358, 5.778], [0.396, 3.266, 5.394], [7.738, 0.859, 7.221], [6.028, 4.241, 10.261], [0.888, 8.255, 5.653], [6.811, 3.658, 6.084], [9.605, 6.781, 10.656], [2.721, 10.023, 11.184], [4.859, 0.7, 7.038], [0.005, 4.281, 8.992], [5.28, 9.914, 10.421], [7.048, 1.153, 11.459], [3.263, 0.778, 7.472], [5.802, 3.32, 8.917], [3.392, 4.724, 10.593], [3.914, 7.117, 8.518], [10.159, 9.804, 7.356], [5.628, 0.977, 10.666], [6.037, 6.415, 6.533], [4.265, 3.652, 8.499], [0.575, 3.267, 12.712], [5.916, 1.767, 9.311], [1.558, 3.798, 8.83], [4.228, 6.981, 13.096], [0.844, 1.93, 6.199], [7.196, 6.24, 7.692], [6.655, 10.052, 5.341], [10.175, 5.834, 5.212], [1.537, 1.831, 10.934], [10.408, 5.709, 9.726], [2.39, 1.992, 6.762], [4.215, 8.071, 11.885], [2.855, 1.033, 10.629], [7.415, 8.677, 5.735], [9.539, 1.305, 11.853], [9.941, 3.217, 10.116], [3.164, 0.974, 9.058], [9.21, 0.554, 7.868], [8.287, 7.394, 8.11], [0.118, 2.471, 11.407], [6.299, 2.237, 5.477], [8.869, 8.301, 5.091], [3.913, 9.041, 10.672], [10.222, 1.77, 7.398], [7.633, 6.238, 14.048], [8.319, 9.417, 11.694], [4.921, 5.348, 10.75], [7.6, 8.695, 7.377], [8.921, 0.417, 9.465], [2.43, 9.941, 7.002], [8.574, 5.399, 13.053], [4.941, 7.662, 18.555], [3.227, 7.499, 16.235], [5.941, 1.1, 18.157], [6.239, 9.013, 23.898], [5.357, 7.492, 16.325], [9.923, 7.761, 19.948], [2.741, 9.016, 23.9], [9.483, 0.231, 20.181], [9.68, 5.183, 20.132], [2.496, 9.215, 17.337], [7.213, 8.311, 16.045], [4.486, 6.61, 21.896], [9.303, 8.233, 14.495], [4.338, 4.759, 18.011], [4.484, 2.612, 23.472], [9.737, 6.574, 23.857], [0.987, 9.335, 22.087], [2.737, 3.761, 23.909], [1.911, 0.242, 16.143], [6.235, 1.319, 23.843], [6.293, 10.469, 20.361], [2.738, 10.45, 22.366], [0.98, 1.364, 21.887], [6.239, 10.45, 22.37], [4.483, 1.36, 21.886], [6.345, 5.552, 20.151], [9.739, 10.454, 22.373], [9.739, 9.018, 23.904], [6.481, 5.841, 16.46], [4.488, 9.333, 22.081], [7.988, 1.363, 21.89], [4.489, 7.866, 23.476], [0.934, 6.377, 19.768], [8.075, 6.676, 19.74], [0.985, 2.612, 23.477], [1.89, 5.98, 16.652], [6.232, 3.761, 23.899], [8.613, 6.737, 15.839], [4.498, 5.997, 19.511], [10.457, 3.769, 14.582], [7.99, 7.866, 23.477], [0.343, 6.854, 15.956], [6.236, 5.201, 22.376], [2.736, 5.202, 22.382], [5.186, 9.782, 18.898], [2.755, 6.606, 13.556], [0.988, 7.868, 23.482], [9.736, 1.322, 23.847], [2.704, 5.45, 20.303], [0.991, 5.009, 18.213], [7.521, 8.452, 19.029], [9.738, 5.204, 22.383], [7.991, 6.612, 21.895], [9.587, 4.234, 17.997], [7.829, 3.415, 18.533], [8.793, 6.242, 17.892], [7.988, 4.086, 22.09], [7.992, 9.335, 22.084], [3.25, 10.073, 19.0], [2.738, 6.573, 23.853], [0.474, 9.559, 17.728], [2.733, 1.319, 23.838], [0.987, 4.088, 22.095], [6.241, 6.57, 23.847], [0.033, 0.852, 16.613], [9.175, 4.535, 16.035], [4.483, 4.083, 22.084], [7.986, 2.615, 23.477], [9.735, 3.763, 23.909], [9.352, 9.355, 18.868], [1.628, 4.323, 15.46], [0.984, 6.615, 21.899], [8.643, 0.28, 17.461], [6.705, 0.188, 16.269], [5.221, 7.575, 14.23], [0.066, 2.439, 17.727], [7.411, 8.515, 13.458], [10.101, 5.615, 13.648], [0.683, 7.504, 13.632], [9.791, 1.819, 14.959], [1.939, 7.406, 18.396], [6.201, 3.793, 17.095], [3.379, 3.523, 13.387], [8.468, 6.0, 11.565], [7.688, 1.484, 19.608], [6.949, 10.452, 14.142], [2.468, 2.537, 19.379], [6.582, 2.357, 15.507], [7.8, 1.857, 13.759], [4.863, 9.527, 16.821]]}, "structure_after_r2SCAN": {"cell_angstrom": [10.5, 10.5, 29.0], "elements": "Si O O Si O O Si O O O O O O O O O O O Si Si O Si O O O O Si Si O O Si O O Si Si O Si O Si Si O O O O Si Si O O O O O O O Si Si O O O Si Si Si O O Si O O O Si O O O Si O O O O Hf O O O O Hf O O O O Hf O O O O O O Hf O Hf O O Hf O O O O Hf Hf Hf Hf Hf O Hf Hf Hf Hf O Hf Hf Hf O Hf O O O O Hf O Hf O O O O O O O O O O Hf O O Hf O Hf O O O Y O O Y O Y O O Y Rb O Y O Rb O Y O", "tags": "001001101000110110010000100110111011001001111000011011011100100101110101111211211112112222121222212212221121211121221122111221112212122211222112111111111111111111", "positions_angstrom": [[9.808, 4.388, 5.886], [6.827, 3.411, 7.68], [0.102, 7.554, 11.582], [0.954, 9.727, 6.334], [6.502, 7.398, 5.338], [4.98, 6.551, 9.669], [2.973, 4.484, 9.014], [2.878, 5.903, 8.242], [8.61, 7.596, 9.643], [0.759, 0.532, 5.348], [5.803, 4.938, 5.89], [9.678, 7.114, 7.342], [5.039, 5.721, 12.302], [4.254, 1.627, 11.326], [9.866, 4.404, 7.501], [3.379, 8.447, 9.234], [8.367, 3.774, 13.169], [4.779, 7.23, 7.175], [6.358, 0.833, 6.322], [8.495, 0.302, 11.024], [8.28, 4.0, 5.492], [10.03, 7.358, 5.778], [0.396, 3.266, 5.394], [7.738, 0.859, 7.221], [6.029, 4.229, 10.261], [0.888, 8.255, 5.653], [6.811, 3.658, 6.084], [9.593, 6.761, 10.658], [2.707, 10.035, 11.167], [4.859, 0.7, 7.038], [0.008, 4.277, 8.994], [5.264, 9.909, 10.417], [7.046, 1.132, 11.446], [3.263, 0.778, 7.472], [5.799, 3.311, 8.919], [3.387, 4.72, 10.585], [3.914, 7.117, 8.518], [10.159, 9.804, 7.356], [5.627, 0.969, 10.662], [6.037, 6.415, 6.533], [4.265, 3.652, 8.499], [0.561, 3.246, 12.726], [5.909, 1.757, 9.302], [1.558, 3.794, 8.813], [4.194, 6.962, 13.073], [0.844, 1.93, 6.199], [7.196, 6.24, 7.692], [6.655, 10.052, 5.341], [10.175, 5.834, 5.212], [1.534, 1.843, 10.914], [10.411, 5.709, 9.712], [2.39, 1.992, 6.762], [4.172, 8.056, 11.865], [2.852, 1.046, 10.622], [7.415, 8.677, 5.735], [9.547, 1.285, 11.836], [9.942, 3.215, 10.114], [3.166, 0.98, 9.052], [9.21, 0.554, 7.868], [8.287, 7.394, 8.11], [0.114, 2.466, 11.41], [6.299, 2.237, 5.477], [8.869, 8.301, 5.091], [3.892, 9.044, 10.666], [10.222, 1.77, 7.398], [7.572, 6.186, 14.009], [8.316, 9.398, 11.69], [4.918, 5.336, 10.74], [7.6, 8.695, 7.377], [8.918, 0.404, 9.457], [2.43, 9.941, 7.002], [8.526, 5.348, 13.026], [4.839, 7.606, 18.53], [3.144, 7.47, 16.212], [5.889, 1.06, 18.127], [6.13, 8.976, 23.877], [5.279, 7.444, 16.317], [9.809, 7.726, 19.912], [2.632, 8.979, 23.879], [9.378, 0.178, 20.151], [9.566, 5.152, 20.098], [2.43, 9.178, 17.345], [7.14, 8.247, 16.007], [4.376, 6.573, 21.874], [9.254, 8.173, 14.478], [4.223, 4.731, 17.975], [4.375, 2.575, 23.451], [9.628, 6.537, 23.836], [0.878, 9.298, 22.065], [2.628, 3.724, 23.888], [1.865, 0.225, 16.177], [6.126, 1.282, 23.821], [6.198, 10.46, 20.342], [2.629, 10.413, 22.345], [0.87, 1.328, 21.866], [6.13, 10.414, 22.348], [4.374, 1.323, 21.865], [6.233, 5.525, 20.116], [9.63, 10.417, 22.351], [9.63, 8.981, 23.883], [6.387, 5.775, 16.425], [4.379, 9.296, 22.06], [7.879, 1.326, 21.869], [4.38, 7.829, 23.455], [0.826, 6.342, 19.757], [7.961, 6.65, 19.726], [0.876, 2.575, 23.456], [1.829, 5.937, 16.672], [6.123, 3.724, 23.878], [8.535, 6.67, 15.826], [4.383, 5.952, 19.495], [10.43, 3.745, 14.599], [7.881, 7.83, 23.456], [0.286, 6.794, 15.943], [6.126, 5.164, 22.354], [2.627, 5.165, 22.361], [5.144, 9.728, 18.879], [2.726, 6.557, 13.516], [0.879, 7.832, 23.46], [9.626, 1.285, 23.826], [2.595, 5.404, 20.282], [0.878, 4.988, 18.194], [7.402, 8.424, 19.0], [9.628, 5.167, 22.362], [7.882, 6.576, 21.873], [9.482, 4.2, 18.001], [7.721, 3.388, 18.503], [8.685, 6.203, 17.868], [7.879, 4.05, 22.068], [7.882, 9.298, 22.063], [3.205, 10.019, 19.005], [2.629, 6.536, 23.832], [0.41, 9.52, 17.731], [2.624, 1.282, 23.816], [0.878, 4.051, 22.073], [6.132, 6.534, 23.826], [-0.022, 0.828, 16.638], [9.113, 4.483, 16.021], [4.374, 4.047, 22.063], [7.876, 2.578, 23.455], [9.626, 3.726, 23.888], [9.254, 9.316, 18.832], [1.604, 4.282, 15.462], [0.874, 6.578, 21.878], [8.585, 0.233, 17.401], [6.635, 0.142, 16.245], [5.163, 7.559, 14.215], [-0.023, 2.41, 17.756], [7.376, 8.472, 13.452], [10.043, 5.566, 13.641], [0.642, 7.455, 13.647], [9.773, 1.795, 14.967], [1.865, 7.365, 18.396], [6.089, 3.719, 17.077], [3.373, 3.517, 13.406], [8.456, 5.956, 11.535], [7.606, 1.462, 19.606], [6.935, 10.411, 14.12], [2.39, 2.488, 19.422], [6.522, 2.308, 15.477], [7.791, 1.815, 13.783], [4.804, 9.474, 16.806]]}, "run_times": ["melt and quench of 2 cells with the learned potential PET-MAD, 64 runs (162 atoms): 2,376 to 4,956 s each on 4 vCPUs (AMD EPYC, Intel Xeon).", "r²SCAN relaxation, 126 runs (162 atoms): 130 to 880 s each on 16 vCPUs (AMD EPYC, Intel Xeon).", "HSE06 single point, 4 runs (162 atoms): 788 to 1,684 s each on 16 vCPUs (Intel Xeon)."]}